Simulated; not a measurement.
{"material": "amorphous Lu₀.₆B₀.₄O₁.₅ on GaN", "family": "amorphous insulators on GaN and silicon carbide", "design": {"channel": "GaN", "host": "Lu", "guest": "B", "share": 0.4, "nitrogen": 0}, "what": "one cell of amorphous Lu₀.₆B₀.₄O₁.₅", "formula": "Lu26B18O66", "method": "Quenched from the melt with the learned potential PET-MAD, which also gave the vibrations, and relaxed with its cell in r²SCAN (our DFT code). The gap with vibrations is from one snapshot, so its difference from the gap at rest is noisy. A gap is at Γ. It passes over one filled level for every 20 anions, and up to as many empty ones that are spread over fewer than ten atoms. The optical permittivity is from r²SCAN in VASP.", "check_against_measurements": {"summary": "Barriers for holes were compared with 18 photoemission values from three groups, mostly of simple oxides on GaN. A change of insulator within one group's values was 0.63 eV off, against 1.03 eV for predicting no change, but among the metal oxides alone it was hardly better than predicting no change. Barriers for electrons failed the same check (1.6 eV off, no better than no change), and oxynitrides, the interface's own dipole and the other properties are unchecked.", "properties": {"barrier for holes": {"bar": "missed, with an error in a change of 0.63 eV, where 0.5 was allowed and predicting no change gives 1.03", "least_change_taken_as_resolved": "0.65 eV"}}, "failed": {"barrier for electrons": "an error in a change of 1.63 eV, against a bar of 0.50 and 1.60 for predicting no change"}}, "known_limit": "Against 12 measured cases on GaN and SiC, ten of this method's conduction edges were within about 0.8 eV, as often high as low. MgO's was about 3 eV too low, and that of an oxide of Al and Ti 1.5 eV too high. So a change in the barrier for electrons between insulators was no better than predicting none.", "caveats": ["By our own rule, a cell is partly crystallised if its cations' strongest Bragg peak is over half a perfect crystal's. Glassy ones have 0.15 to 0.4 of it, and some lie between.", "The hybrid's gaps of these glasses can miss those of real films by about 2 eV either way. Silica's is 9.9 eV against a measured 8.9 (Afanas'ev and Stesmans, 2000), and MgO's barriers on GaN are 2.3 eV for holes and 0.1 for electrons, against a measured 1.2 and 2.8 (Supardan and colleagues, 2019)."], "quench_ps": 14.4, "partly_crystallised": false, "density_g_cm3": 6.956, "optical_permittivity_zz": 3.183, "gap_ev": {"r2scan": 4.51, "hse06": 5.758, "dielectric_dependent_pbe0": 7.119, "dielectric_dependent_pbe0_with_vibrations": 6.776}, "cations": {"B": {"anions_around": 3.111, "median_bond_angstrom": 1.378}, "Lu": {"anions_around": 6.731, "median_bond_angstrom": 2.257}}, "largest_force_left_ev_angstrom": 0.014, "structure_from_learned_potential": {"lattice_angstrom": [[11.135, 0.0, 0.0], [0.0, 11.135, 0.0], [0.0, 0.0, 11.135]], "sites_fractional": [["O", 0.3426, 0.1274, 0.062], ["O", 0.2635, 0.14, 0.7722], ["O", 0.9006, 0.3835, 0.3294], ["Lu", 0.2928, 0.236, 0.5915], ["O", 0.5551, 0.8451, 0.2547], ["B", 0.0882, 0.9915, 0.0101], ["O", 0.7195, 0.271, 0.0544], ["O", 0.2454, 0.4903, 0.7226], ["O", 0.6057, 0.0982, 0.3798], ["Lu", 0.1123, 0.741, 0.0232], ["O", 0.7787, 0.6571, 0.9646], ["B", 0.6536, 0.2121, 0.393], ["O", 0.957, 0.3002, 0.1292], ["O", 0.3094, 0.7516, 0.7874], ["Lu", 0.6467, 0.4178, 0.1695], ["O", 0.8126, 0.5022, 0.1116], ["B", 0.8014, 0.8552, 0.33], ["Lu", 0.0498, 0.0161, 0.28], ["B", 0.9929, 0.7037, 0.8192], ["Lu", 0.7559, 0.4349, 0.4751], ["B", 0.6275, 0.2738, 0.973], ["O", 0.368, 0.0661, 0.5091], ["O", 0.9346, 0.6649, 0.7156], ["B", 0.1144, 0.7711, 0.3071], ["O", 0.9118, 0.8906, 0.5956], ["O", 0.315, 0.4387, 0.5297], ["O", 0.8611, 0.9632, 0.3221], ["O", 0.8813, 0.1962, 0.8072], ["O", 0.0915, 0.6345, 0.8529], ["O", 0.1685, 0.8024, 0.6425], ["O", 0.177, 0.9226, 0.9595], ["B", 0.2576, 0.7297, 0.6774], ["O", 0.4385, 0.3017, 0.6958], ["O", 0.9556, 0.09, 0.5417], ["O", 0.0722, 0.6572, 0.3389], ["O", 0.6043, 0.6635, 0.5664], ["Lu", 0.7414, 0.2464, 0.6934], ["Lu", 0.8357, 0.8403, 0.0428], ["Lu", 0.4049, 0.2408, 0.8732], ["O", 0.7435, 0.2235, 0.4824], ["Lu", 0.0336, 0.7156, 0.5295], ["O", 0.1261, 0.5507, 0.5592], ["O", 0.3179, 0.6507, 0.598], ["O", 0.2901, 0.3728, 0.9428], ["O", 0.73, 0.8347, 0.4322], ["Lu", 0.493, 0.4759, 0.6433], ["O", 0.6416, 0.8077, 0.7798], ["B", 0.5592, 0.8843, 0.1404], ["Lu", 0.6461, 0.9995, 0.8427], ["O", 0.0405, 0.3631, 0.8859], ["O", 0.4606, 0.8753, 0.4912], ["O", 0.0664, 0.1079, 0.9821], ["O", 0.0611, 0.0089, 0.7082], ["Lu", 0.7704, 0.0257, 0.4941], ["B", 0.2436, 0.5305, 0.6029], ["O", 0.4034, 0.681, 0.0265], ["Lu", 0.0374, 0.4664, 0.7219], ["Lu", 0.4467, 0.9966, 0.3358], ["B", 0.4576, 0.6364, 0.1283], ["O", 0.2646, 0.05, 0.2499], ["O", 0.9737, 0.1871, 0.3064], ["O", 0.2396, 0.255, 0.1902], ["Lu", 0.59, 0.68, 0.9364], ["Lu", 0.3054, 0.5555, 0.8929], ["O", 0.4819, 0.9862, 0.1304], ["Lu", 0.8736, 0.1794, 0.9914], ["O", 0.5308, 0.3401, 0.0045], ["O", 0.0178, 0.9356, 0.1008], ["O", 0.4654, 0.0354, 0.92], ["Lu", 0.4862, 0.7609, 0.6777], ["B", 0.9795, 0.994, 0.6191], ["O", 0.6297, 0.2107, 0.8649], ["O", 0.1317, 0.4148, 0.2626], ["B", 0.9442, 0.2944, 0.2498], ["O", 0.9635, 0.798, 0.8916], ["O", 0.1166, 0.2933, 0.6411], ["O", 0.568, 0.5842, 0.1086], ["Lu", 0.0082, 0.2756, 0.4834], ["B", 0.8462, 0.5984, 0.0478], ["Lu", 0.5748, 0.6792, 0.3717], ["B", 0.3829, 0.4509, 0.423], ["B", 0.2175, 0.3288, 0.3054], ["B", 0.4133, 0.9662, 0.5639], ["O", 0.1824, 0.7755, 0.2074], ["O", 0.812, 0.7738, 0.2396], ["O", 0.6946, 0.0554, 0.6675], ["Lu", 0.7737, 0.7402, 0.6158], ["B", 0.2821, 0.1422, 0.1723], ["O", 0.8979, 0.3786, 0.6029], ["O", 0.4888, 0.5043, 0.4383], ["Lu", 0.2319, 0.5763, 0.2453], ["O", 0.0891, 0.8604, 0.3864], ["O", 0.1951, 0.2612, 0.4096], ["O", 0.8651, 0.625, 0.4843], ["O", 0.6642, 0.4137, 0.638], ["B", 0.4301, 0.0437, 0.0338], ["Lu", 0.1315, 0.3729, 0.055], ["O", 0.3362, 0.4082, 0.318], ["O", 0.4121, 0.9454, 0.6844], ["O", 0.9485, 0.6584, 0.0923], ["Lu", 0.0735, 0.1935, 0.7953], ["O", 0.7011, 0.5483, 0.3212], ["O", 0.6286, 0.311, 0.3297], ["Lu", 0.2341, 0.9488, 0.7752], ["Lu", 0.8863, 0.5886, 0.2806], ["O", 0.1892, 0.562, 0.0643], ["O", 0.4148, 0.6427, 0.2435], ["O", 0.4883, 0.5898, 0.7996], ["O", 0.7882, 0.0083, 0.9703], ["O", 0.6237, 0.8451, 0.0453]]}, "structure_after_r2scan": {"lattice_angstrom": [[11.577, -0.465, 0.083], [-0.465, 11.019, -0.214], [0.083, -0.214, 10.876]], "sites_fractional": [["O", 0.3627, 0.1264, 0.0642], ["O", 0.258, 0.1396, 0.7703], ["O", 0.9134, 0.4175, 0.3277], ["Lu", 0.2843, 0.2253, 0.5882], ["O", 0.5464, 0.8372, 0.2465], ["B", 0.0878, 0.0067, 0.0217], ["O", 0.7228, 0.2729, 0.0446], ["O", 0.2261, 0.4991, 0.7268], ["O", 0.6168, 0.0869, 0.3744], ["Lu", 0.1074, 0.7448, 0.0193], ["O", 0.7776, 0.6699, 0.9645], ["B", 0.6637, 0.2044, 0.3882], ["O", 0.9657, 0.3243, 0.1316], ["O", 0.2953, 0.7436, 0.8044], ["Lu", 0.6441, 0.4158, 0.1681], ["O", 0.8023, 0.5106, 0.103], ["B", 0.7884, 0.8552, 0.3218], ["Lu", 0.0465, 0.0508, 0.3219], ["B", 0.9717, 0.71, 0.8214], ["Lu", 0.769, 0.4342, 0.4739], ["B", 0.6364, 0.2768, 0.9609], ["O", 0.3711, 0.0609, 0.5158], ["O", 0.9132, 0.6762, 0.715], ["B", 0.1081, 0.7802, 0.3081], ["O", 0.9088, 0.8826, 0.5853], ["O", 0.2922, 0.4342, 0.5213], ["O", 0.8544, 0.963, 0.3091], ["O", 0.8867, 0.2, 0.7984], ["O", 0.0511, 0.6303, 0.8573], ["O", 0.161, 0.7855, 0.6568], ["O", 0.1707, 0.9369, 0.9674], ["B", 0.2482, 0.7202, 0.6898], ["O", 0.4271, 0.309, 0.6887], ["O", 0.9693, 0.0755, 0.5144], ["O", 0.0613, 0.6613, 0.3386], ["O", 0.5922, 0.6652, 0.5633], ["Lu", 0.7554, 0.2512, 0.6881], ["Lu", 0.8473, 0.8617, 0.0514], ["Lu", 0.4095, 0.2385, 0.8682], ["O", 0.7464, 0.224, 0.4822], ["Lu", 0.023, 0.7134, 0.5363], ["O", 0.1163, 0.5378, 0.5527], ["O", 0.3067, 0.6511, 0.5989], ["O", 0.3045, 0.3686, 0.9478], ["O", 0.7208, 0.8343, 0.4284], ["Lu", 0.5119, 0.4758, 0.6352], ["O", 0.6363, 0.8095, 0.7805], ["B", 0.5621, 0.888, 0.1361], ["Lu", 0.6597, 0.0037, 0.8493], ["O", 0.0498, 0.3499, 0.8944], ["O", 0.4581, 0.8727, 0.4982], ["O", 0.0673, 0.1194, 0.9816], ["O", 0.0682, 0.0021, 0.6844], ["Lu", 0.7765, 0.0286, 0.4871], ["B", 0.2341, 0.5286, 0.6003], ["O", 0.4177, 0.6726, 0.0306], ["Lu", 0.0351, 0.4602, 0.7398], ["Lu", 0.4526, 0.9893, 0.3387], ["B", 0.4566, 0.6283, 0.1367], ["O", 0.295, 0.0422, 0.2564], ["O", 0.9578, 0.2156, 0.3159], ["O", 0.2247, 0.2221, 0.185], ["Lu", 0.5958, 0.6814, 0.939], ["Lu", 0.3148, 0.5513, 0.8946], ["O", 0.4967, 0.9924, 0.1309], ["Lu", 0.8842, 0.201, 0.9899], ["O", 0.5445, 0.3413, 0.9956], ["O", 0.0226, 0.9568, 0.1189], ["O", 0.4821, 0.0417, 0.9179], ["Lu", 0.4774, 0.7622, 0.6787], ["B", 0.9847, 0.9857, 0.597], ["O", 0.6371, 0.2164, 0.8475], ["O", 0.1635, 0.3991, 0.2867], ["B", 0.943, 0.3176, 0.2532], ["O", 0.9653, 0.8133, 0.8948], ["O", 0.1165, 0.2926, 0.6391], ["O", 0.566, 0.5877, 0.13], ["Lu", 0.046, 0.3437, 0.4693], ["B", 0.8409, 0.6115, 0.0444], ["Lu", 0.5752, 0.6688, 0.3612], ["B", 0.3751, 0.424, 0.4245], ["B", 0.2281, 0.2918, 0.3083], ["B", 0.4077, 0.9617, 0.5707], ["O", 0.1792, 0.7788, 0.2079], ["O", 0.7865, 0.7689, 0.2296], ["O", 0.7095, 0.0493, 0.6666], ["Lu", 0.7634, 0.7457, 0.616], ["B", 0.2953, 0.126, 0.1725], ["O", 0.9058, 0.3832, 0.6016], ["O", 0.4774, 0.4896, 0.4351], ["Lu", 0.2181, 0.5863, 0.2467], ["O", 0.0832, 0.87, 0.3894], ["O", 0.1767, 0.2147, 0.4035], ["O", 0.8555, 0.6303, 0.4833], ["O", 0.6736, 0.4183, 0.6407], ["B", 0.4482, 0.0481, 0.035], ["Lu", 0.1469, 0.3541, 0.0558], ["O", 0.3504, 0.334, 0.3366], ["O", 0.396, 0.939, 0.6928], ["O", 0.9431, 0.673, 0.0931], ["Lu", 0.07, 0.1814, 0.784], ["O", 0.6985, 0.5411, 0.327], ["O", 0.6456, 0.3014, 0.3233], ["Lu", 0.2234, 0.9459, 0.7767], ["Lu", 0.8748, 0.605, 0.2773], ["O", 0.1853, 0.5588, 0.0599], ["O", 0.3994, 0.626, 0.2485], ["O", 0.4841, 0.5926, 0.7955], ["O", 0.801, 0.0215, 0.9735], ["O", 0.6286, 0.8562, 0.0388]]}, "run_times": ["r²SCAN and HSE06 on the channel's crystal in our DFT code (4 atoms): 11 s on 16 vCPUs (Intel Xeon).", "melt, quench and vibrations of the glass with PET-MAD, 6 runs (110 atoms): 1,332 to 1,595 s each on 4 vCPUs (Intel Xeon).", "r²SCAN relaxation of the glass in our DFT code, 6 runs (110 atoms): 280 to 858 s each on 16 vCPUs (AMD EPYC, Intel Xeon).", "levels of the glass in our DFT code, once with HSE06 and twice with dielectric-dependent PBE0, 6 runs (110 atoms): 381 to 965 s each on 16 vCPUs (AMD EPYC).", "melt and quench of the insulator on the channel with PET-MAD, 10 runs (292 atoms): 625 to 1,617 s each on 16 vCPUs (AMD EPYC, Intel Xeon).", "r²SCAN relaxation of the stack in our DFT code, 10 runs (382 atoms): 405 to 1,463 s each on 16 vCPUs (AMD EPYC, Intel Xeon)."]}